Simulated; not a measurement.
{"formula": "K2Na2P4O12·2H2O", "space_group": "P-1", "property": "spin–orbit splittings at the band edges", "method": {"name": "r²SCAN with spin–orbit coupling", "program": "dft", "known_error": "In our tests on 11 semiconductors with no atom heavier than tellurium, r²SCAN's split-off energies were typically 5% under the measured ones (in Carrier and Wei, arXiv:cond-mat/0403409), while its gaps are usually too narrow, and its spin splittings have had only one test against measurement (Sakano et al., arXiv:1205.3005)."}, "notes": ["The bands, and so the gap, were made self-consistent with spin–orbit coupling, with no atom moved.", "The crystal has an inversion, which with time reversal keeps every level twofold, so no band's spins are split.", "Coordinates of k are in the reciprocal axes of the conventional cell.", "The remaining notes are on the crystal's structure and ground state.", "The gap in r²SCAN is typically 20 to 30% too narrow, by our tests."], "values": {"r²SCAN_gap_without_the_coupling_eV": 6.18, "r²SCAN_gap_with_the_coupling_eV": 6.18, "valence_top_at": "zone-boundary point k = (0.5, 0.5, 0.5)", "conduction_bottom_at": "Γ", "valence_spin_splitting_meV": 0, "valence_spin_splitting_coefficient_α_eV_Å": 0, "conduction_spin_splitting_meV": 0, "conduction_spin_splitting_coefficient_α_eV_Å": 0}, "structure": {"cell": {"a": 7.867, "b": 7.886, "c": 11.284, "alpha": 73.34, "beta": 84.43, "gamma": 90.12}, "sites": [["K", "2i", 0.161, 0.237, 0.0622], ["K", "2i", 0.275, 0.3561, 0.4368], ["Na", "2i", 0.167, 0.8527, 0.5785], ["Na", "2i", 0.3765, 0.7903, 0.0765], ["H", "2i", 0.3121, 0.9989, 0.3444], ["H", "2i", 0.4797, 0.0388, 0.3881], ["H", "2i", 0.4548, 0.7791, 0.8416], ["H", "2i", 0.488, 0.4103, 0.1187], ["P", "2i", 0.0085, 0.5266, 0.2091], ["P", "2i", 0.0531, 0.8421, 0.2913], ["P", "2i", 0.2837, 0.0673, 0.7897], ["P", "2i", 0.3547, 0.4482, 0.7126], ["O", "2i", 0.0084, 0.1273, 0.588], ["O", "2i", 0.0327, 0.6311, 0.3116], ["O", "2i", 0.0347, 0.337, 0.2724], ["O", "2i", 0.0776, 0.0782, 0.8121], ["O", "2i", 0.1071, 0.6176, 0.0884], ["O", "2i", 0.1918, 0.4431, 0.8127], ["O", "2i", 0.2259, 0.9086, 0.2292], ["O", "2i", 0.3254, 0.9282, 0.7268], ["O", "2i", 0.3339, 0.2555, 0.6885], ["O", "2i", 0.3357, 0.582, 0.5922], ["O", "2i", 0.3497, 0.0576, 0.9103], ["O", "2i", 0.3574, 0.0317, 0.4126], ["O", "2i", 0.4906, 0.3032, 0.0921], ["O", "2i", 0.4892, 0.5509, 0.223]], "relaxed_in": "r²SCAN", "starting_structure": "a measured one from the Crystallography Open Database"}, "ground_state": {"method": "r²SCAN", "program": "dft", "energy_above_hull_meV_per_atom": 21, "magnetic_order": "none"}, "notes_on_the_results": {"notes": ["Without the coupling, neither edge is a threefold level that lies clear of the other bands, so no split-off energy is given."]}, "run_times": {"this_property": ["r²SCAN+SOC single point with band energies (52 atoms, 18 k-points, with a search for the band edges over many further k-points): 44 s on 16 vCPUs (AMD EPYC)."]}}